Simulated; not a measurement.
{"material": "monolayer SnS on WSi₂(110)", "family": "contacts to monolayer semiconductors", "design": {"channel": "SnS", "contact": "WSi2", "face": null}, "system": "monolayer SnS on WSi₂(110)", "channel": "SnS", "contact": "WSi₂", "contact_structure": "C11b", "contact_face": "(110)", "method": "One unstrained sheet on a slab of the contact, relaxed in r²SCAN+rVV10 by our DFT code, with 0.1 eV of Gaussian smearing, from a structure that the learned potential PET-MAD had chosen and relaxed. The free sheet's HSE06 band edges, with spin–orbit shifts from r²SCAN in VASP, are placed by the electrostatic potential at the sheet's innermost atoms. The values are the cells' weighted mean.", "check_against_measurements": {"summary": "Against published spectra of 18 monolayers on clean conductors (such as those of Bruix et al.), hole barriers were 0.20 eV off (root mean square, and 0.64 at worst), and the change from one channel to another 0.13 eV off, while three monolayer transistors' electron barriers (Xing et al. and Liu et al.) were 0.16 to 0.63 eV under the calculated ones. The change from one contact to another is much less sure: in those spectra it was 0.23 eV off, no better than predicting no change (0.20), and in devices, mostly of thicker flakes that were calculated as one sheet, it was 0.34 eV off against 0.42, a gain that rests on one laboratory's series, with only 5 of 14 large calculated changes measured at half their size or more. One more measured contact gave no result, as its relaxation didn't settle. A later comparison, with one spectrum each of MoSSe, WSSe, PtTe₂, phosphorene, arsenene and PbI₂ (such as that of Sakano et al.), was worse: their hole barriers were 0.38 eV off (0.73 for phosphorene), and a change of channel 0.41 eV, against 0.73 for predicting none. Beyond those, only the dichalcogenides of Mo and W, PtSe₂, InSe and GaSe were compared. The other properties, the metallic compounds and most of the other contacts weren't.", "properties": {"electron barrier": {"bar": "missed, with an error of 0.23 eV in a change of contact in spectra, against 0.20 for predicting no change, though it met the bar in devices and, over all the spectra, for a change of channel", "least_change_taken_as_resolved": "0.45 eV"}, "hole barrier": {"bar": "missed, with an error of 0.23 eV in a change of contact in spectra, against 0.20 for predicting no change, though it met the bar in devices and, over all the spectra, for a change of channel", "least_change_taken_as_resolved": "0.45 eV"}}, "failed": {"a barrier's change between two contacts, against spectra": "an error in a change of 0.23 eV, against a bar of 0.40 and 0.20 for predicting no change, though it beat that against devices"}}, "limits": "This is an ideal, clean and static contact to an undoped sheet, unlike a metal that is evaporated straight onto one. The free sheet's edges are moved rigidly, which leaves out the contact's screening of the gap and the mixing of their states. Barriers read from transistors can be far lower. Only pure Fe, Co and Ni have spin, and no charge density wave is looked for, though a contact's free top layer can relax into one. The sheet can shift one thin slab's work function by up to about 0.3 eV.", "caution": "Some of these results are doubtful; see the notes after them.", "definitions": "The electron barrier is the sheet's conduction edge less the Fermi level, and the hole barrier the Fermi level less its valence edge. The spacing is between the two facing planes of atoms. The work of separation parts the two without letting either relax.", "free_sheet": {"structure": "puckered", "lattice_A": [3.959, 4.351], "ionisation_energy_eV": 5.134, "electron_affinity_eV": 2.996}, "values": {"electron_barrier_eV": 0.8, "hole_barrier_eV": 1.338, "work_function_of_slab_underside_eV": 4.312, "vacuum_level_change_on_adding_sheet_eV": -0.476, "rigid_work_of_separation_J_per_m2": 1.48, "spacing_between_outer_planes_A": 2.675}, "cells": [{"contact_thickness": "4 planes", "contact_strains": [0.0105, -0.0353], "area_A2": 34.45, "weight": 0.5, "values": {"electron_barrier_eV": 0.826, "hole_barrier_eV": 1.312, "work_function_of_slab_underside_eV": 4.331, "vacuum_level_change_on_adding_sheet_eV": -0.467, "rigid_work_of_separation_J_per_m2": 1.429, "spacing_between_outer_planes_A": 2.685}, "largest_force_eV_per_A": 0.034, "structure_from_learned_potential": {"cell_A": [[0.0, 4.351, 0.0], [-7.919, 0.0, 0.0], [0.0, 0.0, 26.718]], "symbols": ["Sn", "Sn", "S", "S", "Sn", "Sn", "S", "S", "W", "W", "Si", "Si", "Si", "Si", "W", "W", "Si", "Si", "Si", "Si", "W", "W", "Si", "Si", "Si", "Si", "W", "W", "Si", "Si", "Si", "Si"], "positions_A": [[-11.868, 6.083, 16.617], [-9.843, 7.613, 19.718], [-11.877, 6.013, 19.273], [-10.17, 8.223, 17.277], [-7.912, 4.739, 16.499], [-5.998, 7.61, 19.71], [-7.915, 5.985, 18.816], [-5.662, 8.215, 17.264], [-3.959, 2.139, 13.863], [0.005, 0.034, 13.835], [-5.31, -0.005, 13.903], [-1.344, 2.215, 13.918], [-6.561, 2.185, 13.93], [-2.61, 4.315, 13.903], [-1.98, 3.263, 11.584], [-5.939, 1.088, 11.584], [-3.305, 1.097, 11.626], [-7.264, 3.272, 11.626], [-4.614, 3.254, 11.626], [-0.654, 1.078, 11.626], [0.0, 0.0, 9.374], [-3.959, 2.175, 9.374], [-1.325, 2.185, 9.313], [-5.285, 0.009, 9.313], [-2.634, 4.341, 9.313], [-6.593, 2.166, 9.313], [-5.939, 1.088, 7.156], [-1.98, 3.263, 7.156], [-7.264, 3.272, 7.0], [-3.305, 1.097, 7.0], [-0.654, 1.078, 7.0], [-4.614, 3.254, 7.0]]}, "structure_after_dft": {"cell_A": [[0.0, 4.351, 0.0], [-7.919, 0.0, 0.0], [0.0, 0.0, 26.718]], "symbols": ["Sn", "Sn", "S", "S", "Sn", "Sn", "S", "S", "W", "W", "Si", "Si", "Si", "Si", "W", "W", "Si", "Si", "Si", "Si", "W", "W", "Si", "Si", "Si", "Si", "W", "W", "Si", "Si", "Si", "Si"], "positions_A": [[-11.872, 6.15, 16.638], [-9.816, 7.529, 19.767], [-11.872, 5.955, 19.296], [-10.161, 8.176, 17.338], [-7.925, 4.624, 16.492], [-5.989, 7.566, 19.746], [-7.9, 5.911, 18.85], [-5.66, 8.202, 17.304], [-3.962, 2.133, 13.822], [0.001, 0.042, 13.811], [-5.306, -0.008, 13.908], [-1.354, 2.22, 13.912], [-6.555, 2.185, 13.908], [-2.623, 4.304, 13.918], [-1.98, 3.263, 11.595], [-5.939, 1.088, 11.595], [-3.305, 1.097, 11.615], [-7.264, 3.272, 11.615], [-4.614, 3.254, 11.615], [-0.654, 1.078, 11.615], [0.0, 0.0, 9.342], [-3.959, 2.175, 9.342], [-1.325, 2.185, 9.313], [-5.285, 0.009, 9.313], [-2.634, 4.341, 9.313], [-6.593, 2.166, 9.313], [-5.939, 1.088, 7.151], [-1.98, 3.263, 7.151], [-7.264, 3.272, 7.011], [-3.305, 1.097, 7.011], [-0.654, 1.078, 7.011], [-4.614, 3.254, 7.011]]}}, {"contact_thickness": "5 planes", "contact_strains": [0.0105, -0.0353], "area_A2": 34.45, "weight": 0.5, "values": {"electron_barrier_eV": 0.775, "hole_barrier_eV": 1.363, "work_function_of_slab_underside_eV": 4.293, "vacuum_level_change_on_adding_sheet_eV": -0.485, "rigid_work_of_separation_J_per_m2": 1.531, "spacing_between_outer_planes_A": 2.665}, "largest_force_eV_per_A": 0.038, "structure_from_learned_potential": {"cell_A": [[0.0, 4.351, 0.0], [-7.919, 0.0, 0.0], [0.0, 0.0, 28.998]], "symbols": ["Sn", "Sn", "S", "S", "Sn", "Sn", "S", "S", "W", "W", "Si", "Si", "Si", "Si", "W", "W", "Si", "Si", "Si", "Si", "W", "W", "Si", "Si", "Si", "Si", "W", "W", "Si", "Si", "Si", "Si", "W", "W", "Si", "Si", "Si", "Si"], "positions_A": [[-3.949, 6.088, 18.898], [-1.919, 7.62, 21.998], [-3.957, 6.023, 21.558], [-2.252, 8.23, 19.559], [0.006, 4.738, 18.777], [1.923, 7.622, 21.988], [0.008, 5.993, 21.093], [2.26, 8.222, 19.541], [-3.958, 2.14, 16.138], [0.006, 0.033, 16.11], [-5.309, -0.003, 16.191], [-1.344, 2.216, 16.206], [-6.56, 2.185, 16.216], [-2.609, 4.315, 16.191], [-1.98, 3.263, 13.859], [-5.939, 1.088, 13.859], [-3.305, 1.097, 13.911], [-7.264, 3.272, 13.911], [-4.614, 3.254, 13.911], [-0.654, 1.078, 13.911], [0.0, 0.0, 11.626], [-3.959, 2.175, 11.626], [-1.325, 2.185, 11.611], [-5.285, 0.009, 11.611], [-2.634, 4.341, 11.611], [-6.593, 2.166, 11.611], [-5.939, 1.088, 9.385], [-1.98, 3.263, 9.385], [-7.264, 3.272, 9.322], [-3.305, 1.097, 9.322], [-0.654, 1.078, 9.322], [-4.614, 3.254, 9.322], [-3.959, 2.175, 7.17], [0.0, 0.0, 7.17], [-5.285, 0.009, 7.0], [-1.325, 2.185, 7.0], [-6.593, 2.166, 7.0], [-2.634, 4.341, 7.0]]}, "structure_after_dft": {"cell_A": [[0.0, 4.351, 0.0], [-7.919, 0.0, 0.0], [0.0, 0.0, 28.998]], "symbols": ["Sn", "Sn", "S", "S", "Sn", "Sn", "S", "S", "W", "W", "Si", "Si", "Si", "Si", "W", "W", "Si", "Si", "Si", "Si", "W", "W", "Si", "Si", "Si", "Si", "W", "W", "Si", "Si", "Si", "Si", "W", "W", "Si", "Si", "Si", "Si"], "positions_A": [[-3.95, 6.279, 18.891], [-1.887, 7.462, 22.062], [-3.952, 5.926, 21.529], [-2.229, 8.171, 19.651], [-0.0, 4.554, 18.76], [1.917, 7.49, 22.045], [0.018, 5.845, 21.141], [2.252, 8.186, 19.624], [-3.96, 2.136, 16.111], [0.003, 0.037, 16.096], [-5.304, -0.01, 16.184], [-1.348, 2.214, 16.189], [-6.558, 2.182, 16.187], [-2.622, 4.308, 16.194], [-1.98, 3.263, 13.874], [-5.939, 1.088, 13.874], [-3.305, 1.097, 13.895], [-7.264, 3.272, 13.895], [-4.614, 3.254, 13.895], [-0.654, 1.078, 13.895], [0.0, 0.0, 11.61], [-3.959, 2.175, 11.61], [-1.325, 2.185, 11.606], [-5.285, 0.009, 11.606], [-2.634, 4.341, 11.606], [-6.593, 2.166, 11.606], [-5.939, 1.088, 9.351], [-1.98, 3.263, 9.351], [-7.264, 3.272, 9.312], [-3.305, 1.097, 9.312], [-0.654, 1.078, 9.312], [-4.614, 3.254, 9.312], [-3.959, 2.175, 7.153], [0.0, 0.0, 7.153], [-5.285, 0.009, 7.012], [-1.325, 2.185, 7.012], [-6.593, 2.166, 7.012], [-2.634, 4.341, 7.012]]}}], "notes_on_the_results": {"notes": ["the sheet is chemically bound, by over 1 J/m², so mixed states may lie in its gap, and the barriers only say where the free sheet's edges would lie"]}, "run_times": ["starting structure from the learned potential PET-MAD, 2 runs (32 to 38 atoms): 44 to 63 s each on 16 vCPUs (AMD EPYC).", "r²SCAN+rVV10 relaxation in our DFT code, 2 runs (32 to 38 atoms): 65 to 92 s each on 16 vCPUs (AMD EPYC).", "r²SCAN+rVV10 single point in our DFT code, 2 runs (32 to 38 atoms): 59 to 63 s each on 16 vCPUs (AMD EPYC).", "r²SCAN+rVV10 single points on the whole and its two parts in our DFT code, 2 runs (32 to 38 atoms): 45 to 90 s each on 16 vCPUs (AMD EPYC, Intel Xeon)."]}